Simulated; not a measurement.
{"formula": "C12H17NO2S4", "space_group": "P-1", "property": "refractive index and optical absorption", "method": {"name": "r²SCAN+rVV10 by independent particles, moved to HSE06's gap, without excitons, local fields, phonons or spin–orbit coupling", "program": "dft", "known_error": "In our tests on three crystals of molecules or rare-gas atoms the refractive index was 6 to 9% too high, partly because their relaxed cells are denser than the measured ones."}, "notes": ["Local fields, which are strong in a molecule or a molecular ion, would lower the index most along its bonds, and can halve the birefringence, though they hardly changed a carbonate's.", "The onsets rest on HSE06's gap, which is too narrow in such crystals, and leave out excitons, which lower a real edge and so take back much of that error, or reverse it. In our two tests, that gap lay 0.3 and 0.4 eV above the measured edge of absorption.", "Coordinates of k are in the reciprocal axes of the conventional cell.", "The remaining notes are on the crystal's structure and ground state.", "In a crystal of molecules, the gap in r²SCAN+rVV10 was typically 35 to 45% narrower than by G₀W₀ in our tests."], "structure": {"cell": {"a": 7.292, "b": 8.92, "c": 11.083, "alpha": 99.43, "beta": 90.13, "gamma": 98.43}, "sites": [["C", "2i", -0.0123, 0.2256, 0.4138], ["C", "2i", 0.1604, 0.6403, 0.9026], ["C", "2i", 0.1601, 0.2499, 0.4926], ["C", "2i", 0.1747, 0.211, 0.8645], ["C", "2i", 0.2403, 0.3987, 0.5444], ["C", "2i", 0.2461, 0.1268, 0.5146], ["C", "2i", 0.2872, 0.2387, 0.9832], ["C", "2i", 0.3348, 0.166, 0.2132], ["C", "2i", 0.368, 0.6854, 0.8969], ["C", "2i", 0.4009, 0.424, 0.6163], ["C", "2i", 0.4058, 0.1504, 0.5883], ["C", "2i", 0.4828, 0.2993, 0.6389], ["H", "2i", 0.035, 0.8888, 0.6418], ["H", "2i", -0.005, 0.3113, 0.3534], ["H", "2i", 0.0291, 0.2166, 0.8836], ["H", "2i", 0.1343, 0.7628, 0.53], ["H", "2i", 0.0895, 0.7413, 0.9176], ["H", "2i", 0.1079, 0.5691, 0.8164], ["H", "2i", 0.1284, 0.5738, 0.9761], ["H", "2i", 0.1847, 0.098, 0.8119], ["H", "2i", 0.1785, 0.4959, 0.5252], ["H", "2i", 0.1889, 0.0109, 0.472], ["H", "2i", 0.2226, 0.2982, 0.8087], ["H", "2i", 0.2822, 0.3527, 0.0369], ["H", "2i", 0.2916, 0.0842, 0.2744], ["H", "2i", 0.2966, 0.278, 0.2505], ["H", "2i", 0.4382, 0.585, 0.8699], ["H", "2i", 0.4633, 0.5404, 0.653], ["H", "2i", 0.4707, 0.0541, 0.6062], ["O", "2i", 0.2097, 0.5279, 0.2801], ["O", "2i", 0.2413, 0.8078, 0.2734], ["N", "2i", 0.4073, 0.6246, 0.1241], ["S", "2i", 0.209, 0.0895, 0.0713], ["S", "2i", 0.3238, 0.6676, 0.2586], ["S", "2i", 0.4164, 0.8218, 0.794], ["S", "2i", 0.4664, 0.7691, 0.052]], "relaxed_in": "r²SCAN+rVV10", "starting_structure": "a measured one from the Crystallography Open Database"}, "values": {"refractive_index_at_long_wavelengths": 1.8, "electronic_permittivity": 3.25, "refractive_index_at_589_nm": 1.84, "refractive_index_at_589_nm_by_polarisation": {"at 51° from a": 1.74, "at 31° from b": 1.85, "at 45° from a": 1.92}, "birefringence_at_long_wavelengths": 0.155, "birefringence_at_589_nm": 0.176, "abbe_number": 30, "onset_of_direct_absorption_at_1_per_μm_eV": 4.57, "onset_above_band_gap_eV": 0.07, "onset_of_direct_absorption_at_10_per_μm_eV": 4.77, "direct_absorption_at_589_nm_per_μm": 0, "efficiency_of_an_ideal_solar_cell_0.5_μm_thick_by_direct_absorption_percent": 0.0}, "ground_state": {"method": "r²SCAN+rVV10", "program": "dft", "energy_above_hull_meV_per_atom": 190, "magnetic_order": "none"}, "notes_on_the_results": {"notes": ["Every transition is moved up by 0.86 eV, which makes the least direct gap 4.57 eV, as in HSE06. The band gap in HSE06 is 4.50 eV, and without phonons nothing is absorbed between the two.", "The transition across r²SCAN+rVV10's least direct gap, at the zone-boundary point k = (0, 0.5, 0), is weak: its Kane energy 2|p|²/m is 0.37 eV, as a mean over polarisations. The first transition at that point whose mean Kane energy is 1 eV or more lies 0.78 eV higher.", "Some polarisation reaches 1 per μm at 4.57 eV, and at 4.77 eV all of them do, a spread of 0.20 eV. The first polarisation lies at 16° from c and the last at 44° from a, 88° apart.", "Up to 12 eV, the mean ε₂, smoothed by 0.1 eV, has peaks of 0.86 at 4.8 eV, 3.8 at 5.6 eV, 3.2 at 9.5 eV and 3.5 at 11.0 eV."]}, "run_times": {"this_property": ["HSE06 single point with band energies (72 atoms, 8 k-points, bands at 5 k-points): 19 s on 32 vCPUs (AMD EPYC).", "r²SCAN+rVV10 single point with independent-particle optics (72 atoms, 36 k-points, 278 bands, k·p interpolation between the k-points): 54 s on 16 vCPUs (AMD EPYC).", "r²SCAN+rVV10 single point with independent-particle optics (72 atoms, 36 k-points, 1 k-point for the optics, 108 empty bands): 35 s on 16 vCPUs (AMD EPYC).", "Together these used 34 vCPU-minutes."]}}